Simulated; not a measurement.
{"formula": "V4O7F5", "space_group": "P1", "property": "lattice thermal conductivity", "of": {"temperature_K": 600}, "method": {"name": "the phonons' Boltzmann equation with three-phonon, four-phonon and isotope scattering but none by spins, and wave-like tunnelling between branches, on forces from r²SCAN+U", "program": "The DFT code, phono3py 4.13 and FourPhonon 1.3, with our own scripts for the force constants", "known_error": "In our test of r²SCAN near 300 K on 7 crystals with such strongly damped phonons, it was typically a factor of 1.4 from the measured value, and mostly too low. None of those was a metal or a magnet, or held hydrogen."}, "notes": ["The crystal is taken as perfectly ordered, and any mixing of its elements on one kind of site, as in a solid solution, would usually lower the conductivity, and greatly if their masses differ widely.", "The conductivity is a mean over directions, for the perfect lattice as it is at 0 K, whether or not that survives to this temperature.", "The force constants were fitted to the forces in 142 randomly displaced supercells, with Born charges found by perturbation theory with PBEsol+U, on the crystal as relaxed in that, with a U of 2.4 eV on V.", "The forces are those of the antiferromagnetic state that was calculated, at 0 K. Heat that the spins carry is left out, and so is their scattering of phonons. That scattering would lower the lattice's part, above all where the spins are disordered. In our test at 300 K, MnF₂, MnO and MnTe, and NiO and Fe₂O₃ with a U, came out at 0.7 to 1.4 times their measured conductivities, but Cr₂O₃ at 3.4 times.", "The strongest bonds set the cubic forces' share, which says little of a loosely held atom.", "The carriers' medians are weighted by the heat that each mode carries, and that of the free path needn't be the product of the other two. These medians follow whichever modes still carry the heat, so more scattering can raise them.", "Branches are counted from the lowest at each wavevector.", "The phonons' mesh has 405 wavevectors, and a listed mode's share of the heat is that of all its equivalent wavevectors together. The modes nearest Γ also stand for the longer waves that the mesh misses, so their shares, and those of the lowest frequencies, depend on the mesh. The four-phonon rates are sampled at random, so the lifetime and share of a mode that is scattered mostly that way can be far off.", "Tunnelling between branches is in the conductivity, and is left out of the shares of the heat and of the medians.", "An element's sites are numbered in the order in which the structure lists them.", "The heat capacity and the diffusivity too are the vibrations' alone.", "Wavevectors q are in the reciprocal axes of the conventional cell.", "The remaining notes are on the crystal's structure and ground state.", "r²SCAN+U can choose the wrong magnetic order, or give one to a crystal that really has none.", "A U can give moments to a compound with one d electron that really has none, as it does the metal SrVO₃, and VO₂, whose ions really pair."], "caution": "Some of these results are doubtful; see the notes after them.", "values": {"conductivity_W_per_m_K": 2.2, "conductivity_by_axis_W_per_m_K": {"a": 2.1, "b": 2.4, "c": 1.9}, "principal_conductivities_W_per_m_K": [1.8, 2.1, 2.8], "isotopically_pure_conductivity_W_per_m_K": 2.2, "conductivity_in_100_nm_grains_W_per_m_K": 2.2, "conductivity_by_axis_within_one_100_nm_grain_W_per_m_K": {"a": 2.0, "b": 2.3, "c": 1.9}, "frequency_below_which_heat_is_carried_in_100_nm_grains_cm-1": {"50%": 97, "90%": 423}, "percent_of_heat_by_the_lowest_three_branches_in_100_nm_grains": 54, "lattice_thermal_diffusivity_mm2_per_s": 0.73, "isochoric_heat_capacity_MJ_per_m3_K": 3.06, "heat_carriers": {"median_free_path_nm": 2.3, "median_speed_km_per_s": 3.0, "median_lifetime_ps": 0.86, "percent_of_heat_capacity_that_carries_half_the_heat": 2.6}, "frequency_below_which_heat_is_carried_cm-1": {"50%": 93, "90%": 392}, "percent_of_heat_by_frequency_cm-1": {"0 to 100": 54, "100 to 200": 29, "200 to 300": 4, "300 to 400": 3, "400 to 500": 1, "500 to 600": 1, "600 to 700": 0, "700 to 800": 3, "over 800": 4}, "percent_of_heat_by_branch": {"1": 19, "2": 22, "3": 15, "4": 5, "5": 4, "6": 4, "7 to 48": 31}, "modes_that_carry_the_most_heat": [{"branch": 2, "at": "q = (1/9, −1/9, 0)", "equivalent_wavevectors": 2, "frequency_cm-1": 35, "speed_km_per_s": 4.8, "lifetime_ps": 9.5, "percent_of_heat": 3.1}, {"branch": 3, "at": "q = (0, 1/9, 0)", "equivalent_wavevectors": 2, "frequency_cm-1": 55, "speed_km_per_s": 6.0, "lifetime_ps": 3.9, "percent_of_heat": 2.0}, {"branch": 3, "at": "q = (0, 0, 1/5)", "equivalent_wavevectors": 2, "frequency_cm-1": 36, "speed_km_per_s": 4.5, "lifetime_ps": 4.3, "percent_of_heat": 1.3}, {"branch": 2, "at": "q = (1/9, 0, 0)", "equivalent_wavevectors": 2, "frequency_cm-1": 30, "speed_km_per_s": 4.0, "lifetime_ps": 5.0, "percent_of_heat": 1.1}, {"branch": 3, "at": "q = (1/9, −1/9, 1/5)", "equivalent_wavevectors": 2, "frequency_cm-1": 52, "speed_km_per_s": 5.6, "lifetime_ps": 2.8, "percent_of_heat": 1.1}, {"branch": 2, "at": "q = (0, 1/9, −1/5)", "equivalent_wavevectors": 2, "frequency_cm-1": 33, "speed_km_per_s": 3.7, "lifetime_ps": 5.6, "percent_of_heat": 1.1}, {"branch": 2, "at": "q = (0, 0, 1/5)", "equivalent_wavevectors": 2, "frequency_cm-1": 33, "speed_km_per_s": 4.7, "lifetime_ps": 2.9, "percent_of_heat": 0.9}, {"branch": 2, "at": "q = (0, 1/9, 0)", "equivalent_wavevectors": 2, "frequency_cm-1": 37, "speed_km_per_s": 4.4, "lifetime_ps": 3.3, "percent_of_heat": 0.9}], "heat_capacity_weighted_anharmonic_linewidth_percent_of_frequency": 5.9, "cubic_forces_at_classical_thermal_displacements_percent_of_harmonic": 22, "four_phonon_percent_of_heat_carrying_phonons_scattering": 18, "tunnelling_percent_of_conductivity": 41}, "structure": {"cell": {"a": 5.186, "b": 5.2, "c": 8.892, "alpha": 105.43, "beta": 90.92, "gamma": 119.62}, "sites": [["V", "1a", 0, 0, 0], ["V", "1a", 0.1694, 0.4792, 0.7597], ["V", "1a", 0.4871, 0.9895, 0.4956], ["V", "1a", 0.7583, 0.4908, 0.2599], ["O", "1a", 0.1111, 0.7479, 0.9415], ["O", "1a", 0.1046, 0.7447, 0.3668], ["O", "1a", 0.1527, 0.232, 0.8924], ["O", "1a", 0.6039, 0.7534, 0.4329], ["O", "1a", 0.6355, 0.2365, 0.3873], ["O", "1a", 0.8116, 0.2662, 0.6783], ["O", "1a", 0.8042, 0.2651, 0.1125], ["F", "1a", 0.2792, 0.7938, 0.6567], ["F", "1a", 0.2887, 0.2522, 0.1841], ["F", "1a", 0.3189, 0.2859, 0.609], ["F", "1a", 0.6209, 0.7589, 0.8707], ["F", "1a", 0.7494, 0.7547, 0.1523]], "relaxed_in": "r²SCAN+U (U = 1 eV on V)", "starting_structure": "a calculated one from the Materials Project"}, "ground_state": {"method": "r²SCAN+U", "program": "dft", "energy_above_hull_meV_per_atom": 11, "magnetic_order": "antiferromagnetic"}, "notes_on_the_results": {"notes": ["Those differ slightly, which adds to the error of any difference between the runs, and can by itself fail a check.", "The direction of the lowest principal value lies 35° from the normal to a and b.", "The conductivity would be 15% higher without four-phonon scattering, and 2% lower in the relaxation-time approximation.", "Our own correction for the longest sound waves, which phono3py's mesh samples poorly, gives 6% of the conductivity.", "The grains' walls are taken to scatter every phonon. The conductivity in grains includes 0.92 W/(m K) of tunnelling, which was calculated again with the walls' scattering added to the modes' widths. The values by axis within one grain include tunnelling.", "Tunnelling isn't calculated again for the mean values without four-phonon scattering and with one isotope of each element, but is held at 0.91 W/(m K).", "By the fitted force constants, the lowest optical mode at Γ is 58 cm⁻¹, with 50% of its kinetic energy on F (14% on F4 and 12% on F2) and 48% on O (13% on O6 and 11% on O2); and the lowest mode of the waves that double the cell, at q = (0, 0, 1/2), is 66 cm⁻¹, with 40% of its kinetic energy on V (16% on V2 and 16% on V1), 33% on O and 27% on F (10% on F3). A mode can be low because its atoms are heavy, so these shares needn't show which atom is held most loosely.", "At 600 K its phonons are strongly damped. Heat then also shifts their frequencies, which is left out, and can change the value by a third or more.", "A separate calculation of its harmonic spectrum, by frozen waves, found no imaginary mode at its own wavevectors.", "The remaining notes are on the crystal's structure and ground state.", "Started from a learned potential's guess instead, DFT relaxes the crystal into another form, with space group P1 and 12.17 Å³ per atom, which is 5 meV per atom lower."]}, "run_times": {"this_property": ["Drawing of randomly displaced supercells: 8 s on 4 vCPUs (AMD EPYC).", "r²SCAN+U single point, 144 runs (spin-polarised): from 31 s (96 atoms, 2×2×2 k-mesh) to 12 min (160 atoms, 8 k-points) on 16 vCPUs, summing to 6.0 h.", "r²SCAN+U single point, 2 runs (160 atoms, spin-polarised): 20 min (4 k-points) and 46 min (8 k-points) on 16 vCPUs (Intel Xeon).", "PBEsol+U single point, 4 runs (32 atoms, spin-polarised): from 12 s (30 k-points) to 53 s (128 k-points) on 16 vCPUs (AMD EPYC), summing to 2.0 min.", "PBEsol+U search for the lowest filling of the orbitals (32 atoms, 8 k-points, spin-polarised, light settings): 48 s on 4 vCPUs (AMD EPYC).", "PBEsol+U relaxation (32 atoms, 54 k-points, spin-polarised, 16 steps): 1.9 min on 16 vCPUs (AMD EPYC).", "PBEsol+U single point with band energies, 3 runs (32 atoms, 112 k-points, spin-polarised): from 61 s (bands at 15 k-points) to 2.0 min (bands at 180 k-points) on 16 vCPUs (AMD EPYC), summing to 4.5 min.", "PBEsol+U DFPT permittivity and Born charges with their ground state (32 atoms, 112 k-points, further k-points of its own for the field's response, spin-polarised): 3.0 min on 16 vCPUs (AMD EPYC).", "phono3py and FourPhonon, phonon Boltzmann transport with three-phonon scattering and randomly sampled four-phonon processes, after a fit of force constants to given forces (16 atoms, 405 three-phonon q-points): 23 min on 32 vCPUs (Intel Xeon).", "Together these used 129 vCPU-hours."]}}